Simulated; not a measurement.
{"formula": "YMgAu4Ga2", "space_group": "R-3m", "property": "optical response and colour of a metal", "method": {"name": "r²SCAN", "program": "dft", "known_error": "In our tests on 21 metals, its reflectance near 633 nm missed the measured one by 4 percentage points in the median, but by 19 to 28 in copper, TiN and AuAl₂, and in an earlier test by 38 in VN."}, "notes": ["The spectrum is that of independent particles, without local fields or spin–orbit coupling. The free electrons' damping isn't calculated, but taken as 0.1 eV. The transitions between bands are smeared by 0.1 eV, and their lifetimes, which would smooth peaks and dips, are left out.", "A reflectance is a flat surface's at normal incidence, and the colour is that of its mirror reflection in daylight. They and ε are means over polarisations. The film is free-standing and has that mean ε, and the sunlight is AM1.5G. The sphere is far smaller than the wavelength, and a value for a range is a mean over photon energy. The dip is the lowest clear local minimum from 390 to 750 nm, and its place is only rough.", "r²SCAN puts the filled d bands of Au too high, so any transitions from them begin too low, in a true metal by some tenths of an eV.", "The lowest plasmon is taken as the first energy at which ε₁ rises through zero with an ε₂ under 2, or under 5 if that zero is sharp. The strongest peak of energy loss can lie far higher. Over 8 eV ε₁ often grazes zero, so the plasmon can be many eV wide, and another zero could have counted. Its energy hasn't been tested against measurement."], "structure": {"cell": {"a": 4.493, "c": 25.615}, "sites": [["Y", "3a", 0, 0, 0], ["Mg", "3b", 0, 0, 0.5], ["Au", "6c", 0, 0, 0.1323], ["Au", "6c", 0, 0, 0.3931], ["Ga", "6c", 0, 0, 0.247]], "relaxed_in": "r²SCAN", "starting_structure": "a calculated one from the Alexandria database"}, "values": {"unscreened_plasma_energy_of_free_electrons_eV": 6.0, "least_unscreened_plasma_energy_over_polarisations_eV": 4.88, "polarisation_of_plasmon_and_onset": "across c", "lowest_plasmon_eV": 12.51, "interband_onset_eV": null, "reflectance_percent": {"450 nm": 54, "550 nm": 64, "633 nm": 77, "650 nm": 78}, "permittivity_at_633_nm": {"ε1": -15, "ε2": 12}, "dip_in_reflectance": {"wavelength_nm": 450, "reflectance_percent": 54}, "interband_ε2": {"0.5 eV": 102, "0.75 eV": 72, "1 eV": 53, "1.25 eV": 35, "1.5 eV": 21, "2 eV": 11, "3 eV": 12, "5 eV": 6.1}, "plasmonic_quality_−ε1/ε2_at_633_nm": 1.3, "colour_CIELAB": {"L*": 85, "a*": 6, "b*": 10, "C*": 12}, "sunlight_absorbed_by_an_opaque_piece_percent": 26, "daylight_through_a_10_nm_film_percent": 33, "width_of_hyperbolic_range_eV": 0.0, "absorption_of_a_small_sphere_in_water_um2_per_um3": {"400 to 700 nm": 20, "700 to 1350 nm": 2.4}, "mean_interband_ε2_from_800_to_2500_nm": 53}, "ground_state": {"method": "r²SCAN", "program": "dft", "energy_above_hull_meV_per_atom": 55, "magnetic_order": "none"}, "notes_on_the_results": {"notes": ["The free electrons' plasma energy is 6.00 eV (6.5 across c and 4.9 along c). The plasmon is given for light polarised across c, where the crystal conducts best. With the transitions between bands, the lowest plasmon lies at 12.51 eV, where that polarisation's ε₁ rises through zero and ε₂, with the free electrons' part, is 1.3.", "For light polarised across c, the ε₂ of the transitions between bands is already over 1 at 0.3 eV, the lowest energy that is looked at, so no onset is given. A clear window, in which it stays under 1 just above the plasmon, is looked for only where the plasmon lies under 5 eV.", "At 633 nm, depending on the polarisation, it reflects 80% across c and 71% along c, a contrast of 9 points.", "The absorption of a small sphere of it in water has no strong, clear peak between 0.5 and 5 eV, but rises to 86 μm² per μm³ by 5 eV. The sphere's plasmon needs ε₁ near −3.5 and a small ε₂.", "From 6.84 eV to 7.75 eV, ε₁ is negative for one polarisation and positive for another. But to count as hyperbolic it has to be larger in size than ε₂ in both, and no such range is 0.05 eV wide. Within that stretch it comes nearest at 7.31 eV, where ε is −0.63 + 3.3i across c and 0.64 + 3.2i along c."]}, "run_times": {"this_property": ["r²SCAN single point with independent-particle optics (8 atoms, 400 k-points, 112 bands, k·p interpolation between the k-points): 80 s on 4 vCPUs (AMD EPYC)."]}}